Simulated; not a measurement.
{"series": "On fluorides and fluorinated surfaces, a metal atom takes 3 hfac in exchange for the surface's halide", "what_changes": "the surface", "about": "These values are gathered from the members' own records, and the series may have further members that aren't given here. A pair of members is compared in the methods that have both. The methods disagree on it if two put it in opposite orders, each by more than any stated margin, and it's otherwise too close to tell if one is within that margin. Signs are counted likewise. A percentage is null where the mean size is within the margin. Agreement between methods doesn't show that they're right.", "quantities": [{"quantity": "the energy to take up the last ligand from its acid, in eV", "methods_and_checks": ["A model of a step in thermal atomic layer etching. Materials and reagents are varied systematically, so this pair needn't be a known or workable etch. Each value is the energy of its equation's right side less the left, so a large positive one is a very unfavourable step. What isn't in square brackets is a gas. Each gas is the one written molecule, though some would condense or form dimers, as those of Al and Ga do strongly. Plane-wave PAW DFT, with no zero-point terms. Learned potentials proposed the structures, r²SCAN+rVV10 converged them, and any other method is a single point on those. RPBE has no dispersion term, so can put a state that dispersion binds, as it does a large adsorbed molecule, far too high. This sort missed our check against the temperatures at which chlorosilanes and TiCl₄ begin to etch fluoride powders, which tests only an order. Over 17 cases, the energy of an atom's whole removal from one flat face in r²SCAN+rVV10 put 28 of 38 like pairs (74%) in the measured order, where the mark was 75% and chance gives 50%. Those cases rest on seven slabs, and no other ligand or sort of surface was tested. With two or more ligands on the atom, one search alone can miss a far lower form. "], "members": [{"member": "CrF₃(01-12) at its fivefold site", "note": "[Cr with 2 hfac] + Hhfac → [Cr with 3 hfac] + HF. With 3 hfac, the Cr atom has moved 3.0 Å from its site, and is already partly removed. hfac is hexafluoroacetylacetonate. By a learned potential, the surface with 3 hfac on its Cr atom and 3 F fewer is metastable by about 2.0 eV. HSE06-D3(BJ) and rev-vdW-DF2 are less sure here. Its own record lists a doubt.", "r²SCAN+rVV10": 1.18, "HSE06-D3(BJ)": 0.96, "rev-vdW-DF2": 0.96, "RPBE": 1.09, "ωB97M-V": 1.31}, {"member": "FeF₃(01-12) at its fivefold site", "note": "[Fe with 2 hfac] + Hhfac → [Fe with 3 hfac] + HF. hfac is hexafluoroacetylacetonate. By a learned potential, the surface with 2 hfac on its Fe atom and 2 F fewer is metastable by about 1.4 eV. HSE06-D3(BJ) is less sure here. Its own record lists a doubt.", "r²SCAN+rVV10": 0.82, "rev-vdW-DF2": 0.8, "ωB97M-V": 0.87}, {"member": "GaF₃(01-12) at its fivefold site", "note": "[Ga with 2 hfac] + Hhfac → [Ga with 3 hfac] + HF. hfac is hexafluoroacetylacetonate. By a learned potential, the surface with 3 hfac on its Ga atom and 3 F fewer is metastable by about 2.7 eV. Its own record lists a doubt.", "r²SCAN+rVV10": 0.67, "HSE06-D3(BJ)": 0.86, "rev-vdW-DF2": 0.78, "RPBE": 1.49, "ωB97M-V": 0.69}, {"member": "GaF₃(01-12) at its sixfold site", "note": "[Ga with 2 hfac] + Hhfac → [Ga with 3 hfac] + HF. With 3 hfac, the Ga atom has moved 2.1 Å from its site, and is already partly removed. hfac is hexafluoroacetylacetonate. By a learned potential, the surface with 3 hfac on its Ga atom and 3 F fewer is metastable by about 1.4 eV. Its own record lists a doubt.", "HSE06-D3(BJ)": 0.98, "rev-vdW-DF2": 1.09, "ωB97M-V": 0.86}, {"member": "GaF₃(01-12) with one added GaF₃ unit", "note": "[Ga with 2 hfac] + Hhfac → [Ga with 3 hfac] + HF. With 2 hfac, the Ga atom has moved 2.2 Å from its site. With 3 hfac, the Ga atom has moved 3.3 Å from its site, and is already partly removed. hfac is hexafluoroacetylacetonate. By a learned potential, the surface with 3 hfac on its Ga atom and 3 F fewer is metastable by about 0.4 eV.", "r²SCAN+rVV10": 0.05, "HSE06-D3(BJ)": 0.52, "rev-vdW-DF2": 0.42, "RPBE": 2.11, "ωB97M-V": 0.05}, {"member": "GaN(0001), with three F for every four top Ga atoms", "note": "[Ga with 2 hfac] + Hhfac → [Ga with 3 hfac] + HF. With 2 hfac, the Ga atom has moved 4.7 Å from its site, and is already partly removed, with no bond left to the N of the crystal. With 3 hfac, the Ga atom has moved 4.3 Å from its site, and is already partly removed, with no bond left to the N of the crystal. hfac is hexafluoroacetylacetonate. By a learned potential, the surface with 2 hfac on its Ga atom and 2 F fewer is metastable by about 3.0 eV. Its own record lists a doubt.", "r²SCAN+rVV10": -0.8, "HSE06-D3(BJ)": -0.43, "rev-vdW-DF2": -0.29, "RPBE": 1.4, "ωB97M-V": -0.84}, {"member": "HfF₄(-111)", "note": "[Hf with 2 hfac] + Hhfac → [Hf with 3 hfac] + HF. hfac is hexafluoroacetylacetonate. By a learned potential, the surface with 3 hfac on its Hf atom and 3 F fewer is metastable by about 0.5 eV. This slab ends otherwise than ZrF₄'s of the same face, with two terminal F on the site for one, so their difference isn't the element's.", "r²SCAN+rVV10": 0.09, "HSE06-D3(BJ)": 0.58, "rev-vdW-DF2": 0.58, "ωB97M-V": 0.1}, {"member": "HfF₄(100)", "note": "[Hf with 2 hfac] + Hhfac → [Hf with 3 hfac] + HF. hfac is hexafluoroacetylacetonate. By a learned potential, the surface with 3 hfac on its Hf atom and 3 F fewer is metastable by about 1.4 eV. Its own record lists a doubt.", "r²SCAN+rVV10": 0.34, "HSE06-D3(BJ)": 0.79, "rev-vdW-DF2": 0.83, "RPBE": 2.77, "ωB97M-V": 0.33}, {"member": "HfF₄(100) with one added HfF₄ unit", "note": "[Hf with 2 hfac] + Hhfac → [Hf with 3 hfac] + HF. It starts from a rebuilt surface, 0.09 eV below the prepared one in r²SCAN+rVV10, in which the Hf atom has 6 F as neighbours. HSE06-D3(BJ), rev-vdW-DF2 and above all RPBE put the prepared surface below the rebuilt one, which shifts their values wherever only one side is rebuilt. With 2 hfac, 1 of the surface's own F has gone to a new site, and that state's energy includes this, on which the methods can differ much. With 3 hfac, 1 of the surface's own F has gone to a new site, and that state's energy includes this, on which the methods can differ much. hfac is hexafluoroacetylacetonate. Its own record lists a doubt.", "r²SCAN+rVV10": -0.17, "HSE06-D3(BJ)": 0.19, "rev-vdW-DF2": 0.13, "RPBE": 1.59, "ωB97M-V": -0.24}, {"member": "InF₃(01-12)", "note": "[In with 2 hfac] + Hhfac → [In with 3 hfac] + HF. With 2 hfac, 1 of the surface's own F has gone to a new site, and that state's energy includes this, on which the methods can differ much. With 3 hfac, the In atom has moved 5.3 Å from its site, and is already partly removed. hfac is hexafluoroacetylacetonate. By a learned potential, the surface with 2 hfac on its In atom and 2 F fewer is metastable by about 1.0 eV. Its own record lists a doubt.", "r²SCAN+rVV10": 0.35, "HSE06-D3(BJ)": 0.88, "rev-vdW-DF2": 0.61, "RPBE": 1.95, "ωB97M-V": 0.32}, {"member": "LaF₃(0001)", "note": "[La with 2 hfac] + Hhfac → [La with 3 hfac] + HF. hfac is hexafluoroacetylacetonate. By a learned potential, the surface with 3 hfac on its La atom and 3 F fewer is metastable by about 0.9 eV. Its own record lists a doubt.", "r²SCAN+rVV10": 0.4, "HSE06-D3(BJ)": 0.72, "rev-vdW-DF2": 0.69, "ωB97M-V": 0.35}, {"member": "SnF₄(001)", "note": "[Sn with 2 hfac] + Hhfac → [Sn with 3 hfac] + HF. With 3 hfac, the Sn atom has moved 2.7 Å from its site, and is already partly removed. hfac is hexafluoroacetylacetonate. By a learned potential, the surface with 3 hfac on its Sn atom and 3 F fewer is metastable by about 0.5 eV. Its own record lists a doubt.", "r²SCAN+rVV10": 0.76, "HSE06-D3(BJ)": 0.87, "rev-vdW-DF2": 1.09, "ωB97M-V": 0.67}, {"member": "YF₃(010)", "note": "[Y with 2 hfac] + Hhfac → [Y with 3 hfac] + HF. With 3 hfac, a ligand is mainly bonded to a neighbouring Y atom. hfac is hexafluoroacetylacetonate. By a learned potential, the surface with 3 hfac on its Y atom and 3 F fewer is metastable by about 0.9 eV. Its own record lists a doubt.", "r²SCAN+rVV10": 0.78, "HSE06-D3(BJ)": 1.1, "rev-vdW-DF2": 1.11, "ωB97M-V": 0.77}, {"member": "YF₃(010) with one added YF₃ unit", "note": "[Y with 2 hfac] + Hhfac → [Y with 3 hfac] + HF. hfac is hexafluoroacetylacetonate.", "r²SCAN+rVV10": -0.32, "HSE06-D3(BJ)": -0.1, "rev-vdW-DF2": -0.02, "RPBE": 1.36, "ωB97M-V": -0.41}, {"member": "amorphous AlF₃", "note": "[Al with 2 hfac] + Hhfac → [Al with 3 hfac] + HF. With 3 hfac, the Al atom has moved 2.3 Å from its site, and is already partly removed. hfac is hexafluoroacetylacetonate. Its own record lists a doubt.", "r²SCAN+rVV10": 0.6, "HSE06-D3(BJ)": 0.72, "rev-vdW-DF2": 0.71, "RPBE": 1.63, "ωB97M-V": 0.57}, {"member": "amorphous AlOF", "note": "No reliable value was found."}, {"member": "amorphous Al₂O₃ with 7.2 F per nm²", "note": "[Al with 2 hfac] + Hhfac → [Al with 3 hfac] + HF. With 2 hfac, the Al atom has moved 2.8 Å from its site. With 3 hfac, the Al atom has moved 2.4 Å from its site, and is already partly removed. hfac is hexafluoroacetylacetonate. By a learned potential, the surface with 3 hfac on its Al atom and 3 F fewer is metastable by about 0.5 eV. The whole face can rebuild to a lower form. Its own record lists a doubt.", "r²SCAN+rVV10": 1.17, "HSE06-D3(BJ)": 1.32, "rev-vdW-DF2": 1.38, "ωB97M-V": 1.22}, {"member": "amorphous GaF₃", "note": "[Ga with 2 hfac] + Hhfac → [Ga with 3 hfac] + HF. hfac is hexafluoroacetylacetonate. By a learned potential, the surface with 3 hfac on its Ga atom and 3 F fewer is metastable by about 1.3 eV. Its own record lists a doubt.", "r²SCAN+rVV10": 0.54, "HSE06-D3(BJ)": 1.07, "rev-vdW-DF2": 0.79, "RPBE": 2.85}, {"member": "amorphous HfF₄", "note": "[Hf with 2 hfac] + Hhfac → [Hf with 3 hfac] + HF. With 3 hfac, the Hf atom has moved 2.2 Å from its site. hfac is hexafluoroacetylacetonate. By a learned potential, the surface with 3 hfac on its Hf atom and 3 F fewer is metastable by about 0.8 eV. Its own record lists a doubt.", "r²SCAN+rVV10": 0.74, "HSE06-D3(BJ)": 0.97, "rev-vdW-DF2": 0.84, "RPBE": 1.92, "ωB97M-V": 0.75}, {"member": "amorphous HfOF₂", "note": "[Hf with 2 hfac] + Hhfac → [Hf with 3 hfac] + HF. It starts from a rebuilt surface, 0.24 eV below the prepared one in r²SCAN+rVV10, in which the Hf atom has moved 2.1 Å and has 6 F and 1 O as neighbours. With 2 hfac, 1 of the surface's own F has gone to a new site, and that state's energy includes this, on which the methods can differ much. With 3 hfac, the Hf atom has moved 2.4 Å from its place in the rebuilt surface. hfac is hexafluoroacetylacetonate. By a learned potential, the surface with 3 hfac on its Hf atom and 3 F fewer is metastable by about 0.9 eV. Its own record lists a doubt.", "r²SCAN+rVV10": 0.42, "HSE06-D3(BJ)": 0.84, "rev-vdW-DF2": 0.86, "RPBE": 2.93, "ωB97M-V": 0.4}, {"member": "amorphous HfO₂ with 6.7 F per nm²", "note": "[Hf with 2 hfac] + Hhfac → [Hf with 3 hfac] + HF. It starts from a rebuilt surface, 0.21 eV below the prepared one in r²SCAN+rVV10, in which the Hf atom has 5 F and 1 O as neighbours. An O and an F beside that atom have traded sites. With 2 hfac, 1 of the surface's own O has changed site. That state's energy includes this, on which the methods can differ much. With 3 hfac, 1 of the surface's own O has changed site. That state's energy includes this, on which the methods can differ much. hfac is hexafluoroacetylacetonate. By a learned potential, the surface with 3 hfac on its Hf atom and 3 F fewer is metastable by about 0.7 eV. The whole face can rebuild to a lower form. Its own record lists a doubt.", "r²SCAN+rVV10": -0.03, "HSE06-D3(BJ)": 0.05, "rev-vdW-DF2": 0.1, "RPBE": 0.96, "ωB97M-V": -0.03}, {"member": "amorphous ZrF₄", "note": "[Zr with 2 hfac] + Hhfac → [Zr with 3 hfac] + HF. hfac is hexafluoroacetylacetonate. By a learned potential, the surface with 3 hfac on its Zr atom and 3 F fewer is metastable by about 0.6 eV. Its own record lists a doubt.", "r²SCAN+rVV10": 0.48, "rev-vdW-DF2": 0.9, "RPBE": 2.95, "ωB97M-V": 0.45}, {"member": "fluorinated anatase TiO₂(101), with 10.3 F per nm²", "note": "[Ti with 2 hfac] + Hhfac → [Ti with 3 hfac] + HF. With 2 hfac, a ligand is mainly bonded to a neighbouring Ti atom. With 3 hfac, 1 of the surface's own O has changed site. That state's energy includes this, on which the methods can differ much. With 3 hfac, the Ti atom has moved 2.9 Å from its site, and is already partly removed. hfac is hexafluoroacetylacetonate. Its own record lists a doubt.", "r²SCAN+rVV10": 0.31, "HSE06-D3(BJ)": 0.42, "rev-vdW-DF2": 0.36, "RPBE": 0.99, "ωB97M-V": 0.23}, {"member": "fluorinated bixbyite In₂O₃(111), with 3.4 F per nm²", "note": "No reliable value was found."}, {"member": "fluorinated bixbyite Y₂O₃(111), with 3.1 F per nm²", "note": "[Y with 2 hfac] + Hhfac → [Y with 3 hfac] + HF. With 2 hfac, a ligand is mainly bonded to a neighbouring Y atom. hfac is hexafluoroacetylacetonate. By a learned potential, the surface with 3 hfac on its Y atom and 3 F fewer is metastable by about 1.6 eV.", "r²SCAN+rVV10": 0.73, "HSE06-D3(BJ)": 1.07, "rev-vdW-DF2": 1.06, "RPBE": 2.81, "ωB97M-V": 0.75}, {"member": "fluorinated monoclinic HfO₂(-111), with 18.3 F per nm²", "note": "[Hf with 2 hfac] + Hhfac → [Hf with 3 hfac] + HF. It starts from a rebuilt surface, 1.19 eV below the prepared one in r²SCAN+rVV10, in which the Hf atom has already come out onto the surface, 6.3 Å from its site, and has 6 F as neighbours. An O and an F have also traded sites 8 Å from that atom, which gives 0.2 eV of that gain. With 2 hfac, 1 of the surface's own O has changed site. That state's energy includes this, on which the methods can differ much. With 3 hfac, 1 of the surface's own O has changed site. That state's energy includes this, on which the methods can differ much. With 3 hfac, the Hf atom has moved 6.5 Å from its place in the rebuilt surface. hfac is hexafluoroacetylacetonate. The whole face can rebuild to a lower form. Its own record lists a doubt.", "r²SCAN+rVV10": 0.01, "HSE06-D3(BJ)": 0.19, "rev-vdW-DF2": 0.19, "RPBE": 1.25, "ωB97M-V": -0.07}, {"member": "fluorinated monoclinic ZrO₂(-111), with 18.0 F per nm²", "note": "[Zr with 2 hfac] + Hhfac → [Zr with 3 hfac] + HF. It starts from a rebuilt surface, 0.85 eV below the prepared one in r²SCAN+rVV10, in which the Zr atom has already come out onto the surface, 6.4 Å from its site, and has 6 F as neighbours. An O and an F have also traded sites 8 Å from that atom, which gives 0.2 eV of that gain. With 2 hfac, 1 of the surface's own O has changed site. That state's energy includes this, on which the methods can differ much. With 3 hfac, 1 of the surface's own O has changed site. That state's energy includes this, on which the methods can differ much. With 3 hfac, the Zr atom has moved 6.5 Å from its place in the rebuilt surface. hfac is hexafluoroacetylacetonate. The whole face can rebuild to a lower form. Its own record lists a doubt.", "r²SCAN+rVV10": -0.01, "HSE06-D3(BJ)": 0.23, "rev-vdW-DF2": 0.2, "RPBE": 1.26, "ωB97M-V": -0.02}, {"member": "fluorinated rutile SnO₂(110), with 9.3 F per nm²", "note": "[Sn with 2 hfac] + Hhfac → [Sn with 3 hfac] + HF. With 2 hfac, 2 of the surface's own O have changed site. That state's energy includes this, on which the methods can differ much. With 2 hfac, the Sn atom has moved 2.0 Å from its site, and is already partly removed. With 3 hfac, 2 of the surface's own O have changed site. That state's energy includes this, on which the methods can differ much. With 3 hfac, the Sn atom has moved 6.3 Å from its site, and is already partly removed. hfac is hexafluoroacetylacetonate. By a learned potential, the surface with 3 hfac on its Sn atom and 3 F fewer is metastable by about 1.4 eV. Its own record lists a doubt.", "r²SCAN+rVV10": 0.3, "HSE06-D3(BJ)": 0.57, "RPBE": 1.44, "ωB97M-V": 0.22}, {"member": "fluorinated α-Al₂O₃(0001), with 10.2 F per nm²", "note": "[Al with 2 hfac] + Hhfac → [Al with 3 hfac] + HF. It starts from a rebuilt surface, 0.97 eV below the prepared one in r²SCAN+rVV10, in which the Al atom has moved 5.5 Å and has 3 F and 3 O as neighbours. With 3 hfac, 1 of the surface's own F has gone to a new site, and that state's energy includes this, on which the methods can differ much. hfac is hexafluoroacetylacetonate. By a learned potential, the surface with 2 hfac on its Al atom and 2 F fewer is metastable by about 0.5 eV. Its own record lists a doubt.", "r²SCAN+rVV10": 0.15, "ωB97M-V": 0.1}, {"member": "fluorinated α-Al₂O₃(0001), with 15.3 F per nm²", "note": "[Al with 2 hfac] + Hhfac → [Al with 3 hfac] + HF. With 2 hfac, the Al atom has moved 3.1 Å from its site, and is already partly removed. With 3 hfac, the Al atom has moved 5.8 Å from its site, and is already partly removed. hfac is hexafluoroacetylacetonate. Its own record lists a doubt.", "r²SCAN+rVV10": 0.17, "HSE06-D3(BJ)": 0.32, "rev-vdW-DF2": 0.25, "RPBE": 0.37, "ωB97M-V": 0.16}, {"member": "fluorinated β-Ga₂O₃(010), with 11.6 F per nm²", "note": "[Ga with 2 hfac] + Hhfac → [Ga with 3 hfac] + HF. With 3 hfac, the Ga atom has moved 5.3 Å from its site, and is already partly removed. hfac is hexafluoroacetylacetonate. By a learned potential, the surface with 3 hfac on its Ga atom and 3 F fewer is metastable by about 2.5 eV. The whole face can rebuild to a lower form. Its own record lists a doubt.", "r²SCAN+rVV10": 0.62, "HSE06-D3(BJ)": 0.59, "rev-vdW-DF2": 0.55, "RPBE": 1.08, "ωB97M-V": 0.48}, {"member": "α-AlF₃(01-12) at its fivefold site", "note": "[Al with 2 hfac] + Hhfac → [Al with 3 hfac] + HF. hfac is hexafluoroacetylacetonate. By a learned potential, the surface with 3 hfac on its Al atom and 3 F fewer is metastable by about 3.6 eV.", "r²SCAN+rVV10": 0.99, "rev-vdW-DF2": 0.92, "RPBE": 1.24, "ωB97M-V": 0.97}, {"member": "α-AlF₃(01-12) at its sixfold site", "note": "[Al with 2 hfac] + Hhfac → [Al with 3 hfac] + HF. With 3 hfac, the Al atom has moved 2.0 Å from its site, and is already partly removed. hfac is hexafluoroacetylacetonate. By a learned potential, the surface with 3 hfac on its Al atom and 3 F fewer is metastable by about 2.2 eV. Its own record lists a doubt.", "r²SCAN+rVV10": 1.12, "HSE06-D3(BJ)": 1.16, "rev-vdW-DF2": 1.21, "RPBE": 1.93}, {"member": "α-AlF₃(01-12) with one added AlF₃ unit", "note": "[Al with 2 hfac] + Hhfac → [Al with 3 hfac] + HF. hfac is hexafluoroacetylacetonate. Its own record lists a doubt.", "r²SCAN+rVV10": -0.4, "HSE06-D3(BJ)": 0.0, "rev-vdW-DF2": -0.02, "ωB97M-V": -0.31}, {"member": "α-AlF₃(11-20)", "note": "[Al with 2 hfac] + Hhfac → [Al with 3 hfac] + HF. hfac is hexafluoroacetylacetonate. By a learned potential, the surface with 3 hfac on its Al atom and 3 F fewer is metastable by about 2.4 eV.", "HSE06-D3(BJ)": 1.59, "rev-vdW-DF2": 1.36, "RPBE": 3.22, "ωB97M-V": 0.97}, {"member": "β-ZrF₄(-111)", "note": "[Zr with 2 hfac] + Hhfac → [Zr with 3 hfac] + HF. With 3 hfac, the Zr atom has moved 2.3 Å from its site, and is already partly removed. hfac is hexafluoroacetylacetonate. By a learned potential, the surface with 3 hfac on its Zr atom and 3 F fewer is metastable by about 0.4 eV.", "r²SCAN+rVV10": -0.08, "HSE06-D3(BJ)": 0.2, "rev-vdW-DF2": 0.08, "RPBE": 1.0, "ωB97M-V": -0.14}, {"member": "β-ZrF₄(100)", "note": "[Zr with 2 hfac] + Hhfac → [Zr with 3 hfac] + HF. hfac is hexafluoroacetylacetonate. By a learned potential, the surface with 3 hfac on its Zr atom and 3 F fewer is metastable by about 0.3 eV. Its own record lists a doubt.", "r²SCAN+rVV10": 0.37, "HSE06-D3(BJ)": 0.79, "rev-vdW-DF2": 0.83, "ωB97M-V": 0.36}, {"member": "β-ZrF₄(100) with one added ZrF₄ unit", "note": "[Zr with 2 hfac] + Hhfac → [Zr with 3 hfac] + HF. It starts from a rebuilt surface, 0.06 eV below the prepared one in r²SCAN+rVV10, in which the Zr atom has 6 F as neighbours. HSE06-D3(BJ), rev-vdW-DF2 and above all RPBE put the prepared surface below the rebuilt one, which shifts their values wherever only one side is rebuilt. With 2 hfac, 1 of the surface's own F has gone to a new site, and that state's energy includes this, on which the methods can differ much. With 3 hfac, 1 of the surface's own F has gone to a new site, and that state's energy includes this, on which the methods can differ much. hfac is hexafluoroacetylacetonate. Its own record lists a doubt.", "r²SCAN+rVV10": -0.17, "HSE06-D3(BJ)": 0.18, "rev-vdW-DF2": 0.11, "ωB97M-V": -0.21}]}, {"quantity": "the energy for the atom to leave with its ligands, in eV", "methods_and_checks": ["A model of a step in thermal atomic layer etching. Materials and reagents are varied systematically, so this pair needn't be a known or workable etch. Each value is the energy of its equation's right side less the left, so a large positive one is a very unfavourable step. What isn't in square brackets is a gas. Each gas is the one written molecule, though some would condense or form dimers, as those of Al and Ga do strongly. Plane-wave PAW DFT, with no zero-point terms. Learned potentials proposed the structures, r²SCAN+rVV10 converged them, and any other method is a single point on those. RPBE has no dispersion term, so can put a state that dispersion binds, as it does a large adsorbed molecule, far too high. This sort missed our check against the temperatures at which chlorosilanes and TiCl₄ begin to etch fluoride powders, which tests only an order. Over 17 cases, the energy of an atom's whole removal from one flat face in r²SCAN+rVV10 put 28 of 38 like pairs (74%) in the measured order, where the mark was 75% and chance gives 50%. Those cases rest on seven slabs, and no other ligand or sort of surface was tested. With two or more ligands on the atom, one search alone can miss a far lower form. "], "members": [{"member": "CrF₃(01-12) at its fivefold site", "note": "[Cr with 3 hfac] → [vacancy] + Cr(hfac)₃. With 3 hfac, the Cr atom has moved 3.0 Å from its site, and is already partly removed. By a learned potential, the surface with 3 hfac on its Cr atom and 3 F fewer is metastable by about 2.0 eV. In r²SCAN+rVV10 the vacancy can heal by 1.5 eV. HSE06-D3(BJ) and rev-vdW-DF2 are less sure here. Its own record lists a doubt. ", "r²SCAN+rVV10": 3.59, "HSE06-D3(BJ)": 2.76, "rev-vdW-DF2": 2.39, "RPBE": -1.31}, {"member": "FeF₃(01-12) at its fivefold site", "note": "[Fe with 3 hfac] → [vacancy] + Fe(hfac)₃. In r²SCAN+rVV10 another spin of Fe(hfac)₃ lies within 0.3 eV, which the other methods didn't calculate and may prefer. In r²SCAN+rVV10 the vacancy can heal by 0.5 eV. HSE06-D3(BJ) is less sure here. Its own record lists a doubt.", "r²SCAN+rVV10": 2.91, "rev-vdW-DF2": 1.72, "ωB97M-V": 2.79}, {"member": "GaF₃(01-12) at its fivefold site", "note": "[Ga with 3 hfac] → [vacancy] + Ga(hfac)₃. By a learned potential, the surface with 3 hfac on its Ga atom and 3 F fewer is metastable by about 2.7 eV. In r²SCAN+rVV10 the vacancy can heal by 1.1 eV. Its own record lists a doubt.", "r²SCAN+rVV10": 2.9, "HSE06-D3(BJ)": 1.75, "rev-vdW-DF2": 1.49, "ωB97M-V": 2.76}, {"member": "GaF₃(01-12) at its sixfold site", "note": "[Ga with 3 hfac] → [vacancy] + Ga(hfac)₃. With 3 hfac, the Ga atom has moved 2.1 Å from its site, and is already partly removed. By a learned potential, the surface with 3 hfac on its Ga atom and 3 F fewer is metastable by about 1.4 eV. In r²SCAN+rVV10 the vacancy can heal by 1.0 eV. Its own record lists a doubt.", "r²SCAN+rVV10": 3.11, "HSE06-D3(BJ)": 2.0, "rev-vdW-DF2": 1.64, "ωB97M-V": 2.92}, {"member": "GaF₃(01-12) with one added GaF₃ unit", "note": "[Ga with 3 hfac] → [vacancy] + Ga(hfac)₃. With 3 hfac, the Ga atom has moved 3.3 Å from its site, and is already partly removed. By a learned potential, the surface with 3 hfac on its Ga atom and 3 F fewer is metastable by about 0.4 eV.", "HSE06-D3(BJ)": 1.65, "rev-vdW-DF2": 1.56, "RPBE": -1.75, "ωB97M-V": 2.47}, {"member": "HfF₄(-111)", "note": "[Hf with 3 hfac] → [vacancy] + HfF(hfac)₃. By a learned potential, the surface with 3 hfac on its Hf atom and 3 F fewer is metastable by about 0.5 eV. This slab ends otherwise than ZrF₄'s of the same face, with two terminal F on the site for one, so their difference isn't the element's.", "HSE06-D3(BJ)": 2.55, "rev-vdW-DF2": 2.03, "ωB97M-V": 3.2}, {"member": "HfF₄(100)", "note": "[Hf with 3 hfac] → [vacancy] + HfF(hfac)₃. By a learned potential, the surface with 3 hfac on its Hf atom and 3 F fewer is metastable by about 1.4 eV. Its own record lists a doubt.", "r²SCAN+rVV10": 3.6, "HSE06-D3(BJ)": 2.52, "rev-vdW-DF2": 1.89, "RPBE": -3.15, "ωB97M-V": 3.63}, {"member": "HfF₄(100) with one added HfF₄ unit", "note": "[Hf with 3 hfac] → [vacancy] + HfF(hfac)₃. It starts from a rebuilt surface, 0.09 eV below the prepared one in r²SCAN+rVV10, in which the Hf atom has 6 F as neighbours. HSE06-D3(BJ), rev-vdW-DF2 and above all RPBE put the prepared surface below the rebuilt one, which shifts their values wherever only one side is rebuilt. With 3 hfac, 1 of the surface's own F has gone to a new site, and that state's energy includes this, on which the methods can differ much. Its own record lists a doubt.", "r²SCAN+rVV10": 2.98, "HSE06-D3(BJ)": 2.2, "rev-vdW-DF2": 1.9, "RPBE": -1.5, "ωB97M-V": 3.03}, {"member": "InF₃(01-12)", "note": "[In with 3 hfac] → [vacancy] + In(hfac)₃. With 3 hfac, the In atom has moved 5.3 Å from its site, and is already partly removed. By a learned potential, the surface with 3 hfac on its In atom and 3 F fewer is metastable by about 0.4 eV. Its own record lists a doubt.", "r²SCAN+rVV10": 2.68, "rev-vdW-DF2": 1.5, "RPBE": -2.48, "ωB97M-V": 2.53}, {"member": "LaF₃(0001)", "note": "[La with 3 hfac] → [vacancy] + La(hfac)₃. By a learned potential, the surface with 3 hfac on its La atom and 3 F fewer is metastable by about 0.9 eV. Its own record lists a doubt.", "r²SCAN+rVV10": 5.39, "HSE06-D3(BJ)": 4.22, "rev-vdW-DF2": 3.82, "RPBE": -2.15, "ωB97M-V": 5.58}, {"member": "SnF₄(001)", "note": "[Sn with 3 hfac] → [vacancy] + SnF(hfac)₃. With 3 hfac, the Sn atom has moved 2.7 Å from its site, and is already partly removed. By a learned potential, the surface with 3 hfac on its Sn atom and 3 F fewer is metastable by about 0.5 eV. Its own record lists a doubt.", "r²SCAN+rVV10": 2.98, "HSE06-D3(BJ)": 2.13, "rev-vdW-DF2": 1.81, "ωB97M-V": 2.81}, {"member": "YF₃(010)", "note": "[Y with 3 hfac] → [vacancy] + Y(hfac)₃. With 3 hfac, a ligand is mainly bonded to a neighbouring Y atom. By a learned potential, the surface with 3 hfac on its Y atom and 3 F fewer is metastable by about 0.9 eV. Its own record lists a doubt.", "r²SCAN+rVV10": 4.47, "HSE06-D3(BJ)": 3.25, "rev-vdW-DF2": 2.97, "ωB97M-V": 4.54}, {"member": "YF₃(010) with one added YF₃ unit", "note": "[Y with 3 hfac] → [vacancy] + Y(hfac)₃.", "r²SCAN+rVV10": 2.78, "HSE06-D3(BJ)": 2.18, "rev-vdW-DF2": 1.84, "RPBE": -1.74, "ωB97M-V": 2.78}, {"member": "amorphous AlF₃", "note": "[Al with 3 hfac] → [vacancy] + Al(hfac)₃. With 3 hfac, the Al atom has moved 2.3 Å from its site, and is already partly removed. Its own record lists a doubt.", "r²SCAN+rVV10": 2.88, "HSE06-D3(BJ)": 2.24, "rev-vdW-DF2": 2.13, "RPBE": -0.76, "ωB97M-V": 2.75}, {"member": "amorphous AlOF", "note": "[Al with 3 hfac] → [vacancy] + Al(hfac)₃. It starts from a rebuilt surface, 0.21 eV below the prepared one in r²SCAN+rVV10, in which the Al atom has 4 F and 2 O as neighbours. An O and an F have also traded sites about 5 Å from that atom, which gives 0.05 eV of that gain. With 3 hfac, 1 of the surface's own O has changed site. That state's energy includes this, on which the methods can differ much. With 3 hfac, the Al atom has moved 5.4 Å from its place in the rebuilt surface, and is already partly removed. Around the vacancy, 1 of the surface's own O has changed site. That state's energy includes this, on which the methods can differ much. By a learned potential, the surface with 3 hfac on its Al atom and 3 F fewer is metastable by about 0.6 eV. In r²SCAN+rVV10 the vacancy can heal by 0.8 eV. Its own record lists a doubt.", "r²SCAN+rVV10": 2.97, "HSE06-D3(BJ)": 2.45, "rev-vdW-DF2": 1.9, "RPBE": -1.39, "ωB97M-V": 2.83}, {"member": "amorphous Al₂O₃ with 7.2 F per nm²", "note": "[Al with 3 hfac] → [vacancy] + Al(hfac)₃. With 3 hfac, the Al atom has moved 2.4 Å from its site, and is already partly removed. By a learned potential, the surface with 3 hfac on its Al atom and 3 F fewer is metastable by about 0.5 eV. The whole face can rebuild to a lower form. Its own record lists a doubt.", "r²SCAN+rVV10": 1.86, "HSE06-D3(BJ)": 1.4, "rev-vdW-DF2": 1.1, "RPBE": -2.09, "ωB97M-V": 1.79}, {"member": "amorphous GaF₃", "note": "[Ga with 3 hfac] → [vacancy] + Ga(hfac)₃. By a learned potential, the surface with 3 hfac on its Ga atom and 3 F fewer is metastable by about 1.3 eV. In r²SCAN+rVV10 the vacancy can heal by 0.1 eV. Its own record lists a doubt.", "r²SCAN+rVV10": 1.77, "HSE06-D3(BJ)": 0.74, "rev-vdW-DF2": 0.76, "RPBE": -3.05, "ωB97M-V": 1.72}, {"member": "amorphous HfF₄", "note": "[Hf with 3 hfac] → [vacancy] + HfF(hfac)₃. With 3 hfac, the Hf atom has moved 2.2 Å from its site. By a learned potential, the surface with 3 hfac on its Hf atom and 3 F fewer is metastable by about 0.8 eV. Its own record lists a doubt.", "r²SCAN+rVV10": 2.62, "HSE06-D3(BJ)": 1.86, "rev-vdW-DF2": 1.52, "RPBE": -2.37, "ωB97M-V": 2.66}, {"member": "amorphous HfOF₂", "note": "[Hf with 3 hfac] → [vacancy] + HfF(hfac)₃. It starts from a rebuilt surface, 0.24 eV below the prepared one in r²SCAN+rVV10, in which the Hf atom has moved 2.1 Å and has 6 F and 1 O as neighbours. With 3 hfac, the Hf atom has moved 2.4 Å from its place in the rebuilt surface. By a learned potential, the surface with 3 hfac on its Hf atom and 3 F fewer is metastable by about 0.9 eV. Its own record lists a doubt.", "r²SCAN+rVV10": 3.04, "HSE06-D3(BJ)": 2.17, "rev-vdW-DF2": 1.71, "RPBE": -2.7, "ωB97M-V": 3.12}, {"member": "amorphous HfO₂ with 6.7 F per nm²", "note": "[Hf with 3 hfac] → [vacancy] + HfF(hfac)₃. It starts from a rebuilt surface, 0.21 eV below the prepared one in r²SCAN+rVV10, in which the Hf atom has 5 F and 1 O as neighbours. An O and an F beside that atom have traded sites. With 3 hfac, 1 of the surface's own O has changed site. That state's energy includes this, on which the methods can differ much. Around the vacancy, 1 of the surface's own O has changed site. That state's energy includes this, on which the methods can differ much. By a learned potential, the surface with 3 hfac on its Hf atom and 3 F fewer is metastable by about 0.7 eV. The whole face can rebuild to a lower form. Its own record lists a doubt.", "r²SCAN+rVV10": 4.51, "HSE06-D3(BJ)": 4.09, "rev-vdW-DF2": 3.3, "RPBE": -0.38, "ωB97M-V": 4.67}, {"member": "amorphous ZrF₄", "note": "[Zr with 3 hfac] → [vacancy] + ZrF(hfac)₃. By a learned potential, the surface with 3 hfac on its Zr atom and 3 F fewer is metastable by about 0.6 eV. Its own record lists a doubt.", "r²SCAN+rVV10": 2.86, "HSE06-D3(BJ)": 1.89, "rev-vdW-DF2": 1.61, "ωB97M-V": 2.86}, {"member": "fluorinated anatase TiO₂(101), with 10.3 F per nm²", "note": "[Ti with 3 hfac] → [vacancy] + TiF(hfac)₃. With 3 hfac, 1 of the surface's own O has changed site. That state's energy includes this, on which the methods can differ much. With 3 hfac, the Ti atom has moved 2.9 Å from its site, and is already partly removed. Around the vacancy, 1 of the surface's own O has changed site. That state's energy includes this, on which the methods can differ much. Its own record lists a doubt.", "r²SCAN+rVV10": 3.09, "HSE06-D3(BJ)": 2.91, "rev-vdW-DF2": 2.27, "RPBE": -0.79, "ωB97M-V": 3.16}, {"member": "fluorinated bixbyite In₂O₃(111), with 3.4 F per nm²", "note": "No reliable value was found."}, {"member": "fluorinated bixbyite Y₂O₃(111), with 3.1 F per nm²", "note": "[Y with 3 hfac] → [vacancy] + Y(hfac)₃. By a learned potential, the surface with 3 hfac on its Y atom and 3 F fewer is metastable by about 1.6 eV.", "r²SCAN+rVV10": 6.16, "HSE06-D3(BJ)": 5.48, "rev-vdW-DF2": 4.79, "RPBE": -0.36, "ωB97M-V": 6.32}, {"member": "fluorinated monoclinic HfO₂(-111), with 18.3 F per nm²", "note": "[Hf with 3 hfac] → [vacancy] + HfF(hfac)₃. It starts from a rebuilt surface, 1.19 eV below the prepared one in r²SCAN+rVV10, in which the Hf atom has already come out onto the surface, 6.3 Å from its site, and has 6 F as neighbours. An O and an F have also traded sites 8 Å from that atom, which gives 0.2 eV of that gain. With 3 hfac, 1 of the surface's own O has changed site. That state's energy includes this, on which the methods can differ much. With 3 hfac, the Hf atom has moved 6.5 Å from its place in the rebuilt surface. The whole face can rebuild to a lower form. Its own record lists a doubt.", "r²SCAN+rVV10": 3.44, "HSE06-D3(BJ)": 3.0, "rev-vdW-DF2": 2.37, "RPBE": -1.06, "ωB97M-V": 3.56}, {"member": "fluorinated monoclinic ZrO₂(-111), with 18.0 F per nm²", "note": "[Zr with 3 hfac] → [vacancy] + ZrF(hfac)₃. It starts from a rebuilt surface, 0.85 eV below the prepared one in r²SCAN+rVV10, in which the Zr atom has already come out onto the surface, 6.4 Å from its site, and has 6 F as neighbours. An O and an F have also traded sites 8 Å from that atom, which gives 0.2 eV of that gain. With 3 hfac, 1 of the surface's own O has changed site. That state's energy includes this, on which the methods can differ much. With 3 hfac, the Zr atom has moved 6.5 Å from its place in the rebuilt surface. The whole face can rebuild to a lower form. Its own record lists a doubt.", "r²SCAN+rVV10": 3.29, "HSE06-D3(BJ)": 2.91, "rev-vdW-DF2": 2.3, "RPBE": -1.11, "ωB97M-V": 3.38}, {"member": "fluorinated rutile SnO₂(110), with 9.3 F per nm²", "note": "[Sn with 3 hfac] → [vacancy] + SnF(hfac)₃. With 3 hfac, 2 of the surface's own O have changed site. That state's energy includes this, on which the methods can differ much. With 3 hfac, the Sn atom has moved 6.3 Å from its site, and is already partly removed. By a learned potential, the surface with 3 hfac on its Sn atom and 3 F fewer is metastable by about 1.4 eV. Its own record lists a doubt.", "r²SCAN+rVV10": 4.19, "HSE06-D3(BJ)": 3.76, "rev-vdW-DF2": 2.93, "RPBE": -0.69, "ωB97M-V": 4.39}, {"member": "fluorinated α-Al₂O₃(0001), with 10.2 F per nm²", "note": "[Al with 3 hfac] → [vacancy] + Al(hfac)₃. It starts from a rebuilt surface, 0.97 eV below the prepared one in r²SCAN+rVV10, in which the Al atom has moved 5.5 Å and has 3 F and 3 O as neighbours. With 3 hfac, 1 of the surface's own F has gone to a new site, and that state's energy includes this, on which the methods can differ much. Its own record lists a doubt.", "r²SCAN+rVV10": 3.72, "HSE06-D3(BJ)": 3.04, "rev-vdW-DF2": 2.72, "ωB97M-V": 3.74}, {"member": "fluorinated α-Al₂O₃(0001), with 15.3 F per nm²", "note": "[Al with 3 hfac] → [vacancy] + Al(hfac)₃. With 3 hfac, the Al atom has moved 5.8 Å from its site, and is already partly removed. Its own record lists a doubt.", "r²SCAN+rVV10": 1.23, "HSE06-D3(BJ)": 0.98, "rev-vdW-DF2": 0.82, "RPBE": -0.81, "ωB97M-V": 1.25}, {"member": "fluorinated β-Ga₂O₃(010), with 11.6 F per nm²", "note": "[Ga with 3 hfac] → [vacancy] + Ga(hfac)₃. With 3 hfac, the Ga atom has moved 5.3 Å from its site, and is already partly removed. By a learned potential, the surface with 3 hfac on its Ga atom and 3 F fewer is metastable by about 2.5 eV. In r²SCAN+rVV10 the vacancy can heal by 1.2 eV. The whole face can rebuild to a lower form. Its own record lists a doubt.", "r²SCAN+rVV10": 3.21, "HSE06-D3(BJ)": 2.35, "rev-vdW-DF2": 2.06, "RPBE": -1.82, "ωB97M-V": 3.25}, {"member": "α-AlF₃(01-12) at its fivefold site", "note": "[Al with 3 hfac] → [vacancy] + Al(hfac)₃. By a learned potential, the surface with 3 hfac on its Al atom and 3 F fewer is metastable by about 3.6 eV. In r²SCAN+rVV10 the vacancy can heal by 0.7 eV.", "r²SCAN+rVV10": 3.52, "HSE06-D3(BJ)": 2.35, "rev-vdW-DF2": 2.26, "RPBE": -1.88, "ωB97M-V": 3.27}, {"member": "α-AlF₃(01-12) at its sixfold site", "note": "[Al with 3 hfac] → [vacancy] + Al(hfac)₃. With 3 hfac, the Al atom has moved 2.0 Å from its site, and is already partly removed. By a learned potential, the surface with 3 hfac on its Al atom and 3 F fewer is metastable by about 2.2 eV. In r²SCAN+rVV10 the vacancy can heal by 0.8 eV. Its own record lists a doubt.", "r²SCAN+rVV10": 4.25, "HSE06-D3(BJ)": 3.15, "rev-vdW-DF2": 2.88, "RPBE": -1.38, "ωB97M-V": 4.04}, {"member": "α-AlF₃(01-12) with one added AlF₃ unit", "note": "[Al with 3 hfac] → [vacancy] + Al(hfac)₃. Its own record lists a doubt.", "r²SCAN+rVV10": 3.92, "rev-vdW-DF2": 2.64, "ωB97M-V": 3.58}, {"member": "α-AlF₃(11-20)", "note": "[Al with 3 hfac] → [vacancy] + Al(hfac)₃. By a learned potential, the surface with 3 hfac on its Al atom and 3 F fewer is metastable by about 2.4 eV. In r²SCAN+rVV10 the vacancy can heal by 0.9 eV.", "r²SCAN+rVV10": 3.62, "HSE06-D3(BJ)": 2.36, "rev-vdW-DF2": 2.25, "RPBE": -2.41, "ωB97M-V": 3.42}, {"member": "β-ZrF₄(-111)", "note": "[Zr with 3 hfac] → [vacancy] + ZrF(hfac)₃. With 3 hfac, the Zr atom has moved 2.3 Å from its site, and is already partly removed. By a learned potential, the surface with 3 hfac on its Zr atom and 3 F fewer is metastable by about 0.4 eV.", "r²SCAN+rVV10": 2.33, "HSE06-D3(BJ)": 1.88, "rev-vdW-DF2": 1.55, "RPBE": -1.26, "ωB97M-V": 2.32}, {"member": "β-ZrF₄(100)", "note": "[Zr with 3 hfac] → [vacancy] + ZrF(hfac)₃. By a learned potential, the surface with 3 hfac on its Zr atom and 3 F fewer is metastable by about 0.3 eV. Its own record lists a doubt.", "r²SCAN+rVV10": 3.3, "HSE06-D3(BJ)": 2.34, "rev-vdW-DF2": 1.71, "ωB97M-V": 3.32}, {"member": "β-ZrF₄(100) with one added ZrF₄ unit", "note": "[Zr with 3 hfac] → [vacancy] + ZrF(hfac)₃. It starts from a rebuilt surface, 0.06 eV below the prepared one in r²SCAN+rVV10, in which the Zr atom has 6 F as neighbours. HSE06-D3(BJ), rev-vdW-DF2 and above all RPBE put the prepared surface below the rebuilt one, which shifts their values wherever only one side is rebuilt. With 3 hfac, 1 of the surface's own F has gone to a new site, and that state's energy includes this, on which the methods can differ much. Its own record lists a doubt.", "r²SCAN+rVV10": 2.8, "HSE06-D3(BJ)": 2.08, "rev-vdW-DF2": 1.78, "ωB97M-V": 2.81}]}, {"quantity": "the energy of the whole removal from this site, in eV", "methods_and_checks": ["A model of a step in thermal atomic layer etching. Materials and reagents are varied systematically, so this pair needn't be a known or workable etch. Each value is the energy of its equation's right side less the left, so a large positive one is a very unfavourable step. What isn't in square brackets is a gas. Each gas is the one written molecule, though some would condense or form dimers, as those of Al and Ga do strongly. Plane-wave PAW DFT, with no zero-point terms. Learned potentials proposed the structures, r²SCAN+rVV10 converged them, and any other method is a single point on those. RPBE has no dispersion term, so can put a state that dispersion binds, as it does a large adsorbed molecule, far too high. This sort missed our check against the temperatures at which chlorosilanes and TiCl₄ begin to etch fluoride powders, which tests only an order. Over 17 cases, the energy of an atom's whole removal from one flat face in r²SCAN+rVV10 put 28 of 38 like pairs (74%) in the measured order, where the mark was 75% and chance gives 50%. Those cases rest on seven slabs, and no other ligand or sort of surface was tested. With two or more ligands on the atom, one search alone can miss a far lower form. "], "members": [{"member": "CrF₃(01-12) at its fivefold site", "note": "[surface] + 3 Hhfac → [vacancy] + Cr(hfac)₃ + 3 HF. In r²SCAN+rVV10 the vacancy can heal by 1.5 eV. HSE06-D3(BJ) and rev-vdW-DF2 are less sure here. Its own record lists a doubt. ", "r²SCAN+rVV10": 3.4, "HSE06-D3(BJ)": 3.34, "rev-vdW-DF2": 2.56, "RPBE": 1.75}, {"member": "FeF₃(01-12) at its fivefold site", "note": "[surface] + 3 Hhfac → [vacancy] + Fe(hfac)₃ + 3 HF. In r²SCAN+rVV10 another spin of Fe(hfac)₃ lies within 0.3 eV, which the other methods didn't calculate and may prefer. In r²SCAN+rVV10 the vacancy can heal by 0.5 eV. HSE06-D3(BJ) is less sure here. Its own record lists a doubt.", "r²SCAN+rVV10": 3.26, "HSE06-D3(BJ)": 2.92, "RPBE": 2.11, "ωB97M-V": 3.23}, {"member": "GaF₃(01-12) at its fivefold site", "note": "[surface] + 3 Hhfac → [vacancy] + Ga(hfac)₃ + 3 HF. In r²SCAN+rVV10 the vacancy can heal by 1.1 eV. Its own record lists a doubt.", "r²SCAN+rVV10": 3.16, "HSE06-D3(BJ)": 2.81, "rev-vdW-DF2": 2.54, "ωB97M-V": 2.95}, {"member": "GaF₃(01-12) at its sixfold site", "note": "[surface] + 3 Hhfac → [vacancy] + Ga(hfac)₃ + 3 HF. In r²SCAN+rVV10 the vacancy can heal by 1.0 eV. Its own record lists a doubt.", "r²SCAN+rVV10": 3.07, "HSE06-D3(BJ)": 2.68, "rev-vdW-DF2": 2.43, "RPBE": 1.69, "ωB97M-V": 2.79}, {"member": "GaF₃(01-12) with one added GaF₃ unit", "note": "[surface] + 3 Hhfac → [vacancy] + Ga(hfac)₃ + 3 HF.", "r²SCAN+rVV10": 1.4, "HSE06-D3(BJ)": 1.06, "rev-vdW-DF2": 0.96, "RPBE": 0.57, "ωB97M-V": 1.2}, {"member": "HfF₄(-111)", "note": "[surface] + 3 Hhfac → [vacancy] + HfF(hfac)₃ + 3 HF. This slab ends otherwise than ZrF₄'s of the same face, with two terminal F on the site for one, so their difference isn't the element's.", "r²SCAN+rVV10": 2.35, "HSE06-D3(BJ)": 2.33, "rev-vdW-DF2": 2.09}, {"member": "HfF₄(100)", "note": "[surface] + 3 Hhfac → [vacancy] + HfF(hfac)₃ + 3 HF. Its own record lists a doubt.", "r²SCAN+rVV10": 3.04, "HSE06-D3(BJ)": 2.77, "rev-vdW-DF2": 2.44, "RPBE": 1.63, "ωB97M-V": 2.92}, {"member": "HfF₄(100) with one added HfF₄ unit", "note": "[surface] + 3 Hhfac → [vacancy] + HfF(hfac)₃ + 3 HF. It starts from a rebuilt surface, 0.09 eV below the prepared one in r²SCAN+rVV10, in which the Hf atom has 6 F as neighbours. HSE06-D3(BJ), rev-vdW-DF2 and above all RPBE put the prepared surface below the rebuilt one, which shifts their values wherever only one side is rebuilt. Its own record lists a doubt.", "r²SCAN+rVV10": 1.61, "HSE06-D3(BJ)": 1.15, "RPBE": 0.04, "ωB97M-V": 1.5}, {"member": "InF₃(01-12)", "note": "[surface] + 3 Hhfac → [vacancy] + In(hfac)₃ + 3 HF. Its own record lists a doubt.", "r²SCAN+rVV10": 2.81, "rev-vdW-DF2": 2.26, "RPBE": 1.61, "ωB97M-V": 2.61}, {"member": "LaF₃(0001)", "note": "[surface] + 3 Hhfac → [vacancy] + La(hfac)₃ + 3 HF. Its own record lists a doubt.", "r²SCAN+rVV10": 5.12, "HSE06-D3(BJ)": 4.55, "rev-vdW-DF2": 4.36, "RPBE": 2.54, "ωB97M-V": 5.05}, {"member": "SnF₄(001)", "note": "[surface] + 3 Hhfac → [vacancy] + SnF(hfac)₃ + 3 HF. Its own record lists a doubt.", "r²SCAN+rVV10": 4.02, "HSE06-D3(BJ)": 3.72, "rev-vdW-DF2": 3.08, "RPBE": 2.22, "ωB97M-V": 3.76}, {"member": "YF₃(010)", "note": "[surface] + 3 Hhfac → [vacancy] + Y(hfac)₃ + 3 HF. Its own record lists a doubt.", "r²SCAN+rVV10": 4.73, "HSE06-D3(BJ)": 4.1, "rev-vdW-DF2": 4.04, "RPBE": 2.49, "ωB97M-V": 4.65}, {"member": "YF₃(010) with one added YF₃ unit", "note": "[surface] + 3 Hhfac → [vacancy] + Y(hfac)₃ + 3 HF.", "r²SCAN+rVV10": 1.65, "rev-vdW-DF2": 1.44, "RPBE": 0.89, "ωB97M-V": 1.41}, {"member": "amorphous AlF₃", "note": "[surface] + 3 Hhfac → [vacancy] + Al(hfac)₃ + 3 HF. Its own record lists a doubt.", "r²SCAN+rVV10": 2.84, "HSE06-D3(BJ)": 2.47, "rev-vdW-DF2": 2.47, "RPBE": 1.97, "ωB97M-V": 2.61}, {"member": "amorphous AlOF", "note": "[surface] + 3 Hhfac → [vacancy] + Al(hfac)₃ + 3 HF. It starts from a rebuilt surface, 0.21 eV below the prepared one in r²SCAN+rVV10, in which the Al atom has 4 F and 2 O as neighbours. An O and an F have also traded sites about 5 Å from that atom, which gives 0.05 eV of that gain. Around the vacancy, 1 of the surface's own O has changed site. That state's energy includes this, on which the methods can differ much. In r²SCAN+rVV10 the vacancy can heal by 0.8 eV. Its own record lists a doubt.", "r²SCAN+rVV10": 4.02, "HSE06-D3(BJ)": 3.77, "rev-vdW-DF2": 3.37, "RPBE": 2.34, "ωB97M-V": 3.82}, {"member": "amorphous Al₂O₃ with 7.2 F per nm²", "note": "[surface] + 3 Hhfac → [vacancy] + Al(hfac)₃ + 3 HF. The whole face can rebuild to a lower form. Its own record lists a doubt.", "r²SCAN+rVV10": 1.77, "HSE06-D3(BJ)": 1.75, "RPBE": 1.29}, {"member": "amorphous GaF₃", "note": "[surface] + 3 Hhfac → [vacancy] + Ga(hfac)₃ + 3 HF. In r²SCAN+rVV10 the vacancy can heal by 0.1 eV. Its own record lists a doubt.", "r²SCAN+rVV10": 1.5, "HSE06-D3(BJ)": 1.36, "rev-vdW-DF2": 1.26, "RPBE": 1.31, "ωB97M-V": 1.38}, {"member": "amorphous HfF₄", "note": "[surface] + 3 Hhfac → [vacancy] + HfF(hfac)₃ + 3 HF. Its own record lists a doubt.", "r²SCAN+rVV10": 2.39, "HSE06-D3(BJ)": 2.26, "rev-vdW-DF2": 1.97, "RPBE": 1.53, "ωB97M-V": 2.29}, {"member": "amorphous HfOF₂", "note": "[surface] + 3 Hhfac → [vacancy] + HfF(hfac)₃ + 3 HF. It starts from a rebuilt surface, 0.24 eV below the prepared one in r²SCAN+rVV10, in which the Hf atom has moved 2.1 Å and has 6 F and 1 O as neighbours. Its own record lists a doubt.", "r²SCAN+rVV10": 2.58, "rev-vdW-DF2": 1.99, "ωB97M-V": 2.52}, {"member": "amorphous HfO₂ with 6.7 F per nm²", "note": "[surface] + 3 Hhfac → [vacancy] + HfF(hfac)₃ + 3 HF. It starts from a rebuilt surface, 0.21 eV below the prepared one in r²SCAN+rVV10, in which the Hf atom has 5 F and 1 O as neighbours. An O and an F beside that atom have traded sites. Around the vacancy, 1 of the surface's own O has changed site. That state's energy includes this, on which the methods can differ much. The whole face can rebuild to a lower form. Its own record lists a doubt.", "r²SCAN+rVV10": 3.92, "HSE06-D3(BJ)": 3.81, "rev-vdW-DF2": 3.38, "RPBE": 2.79, "ωB97M-V": 3.9}, {"member": "amorphous ZrF₄", "note": "[surface] + 3 Hhfac → [vacancy] + ZrF(hfac)₃ + 3 HF. Its own record lists a doubt.", "r²SCAN+rVV10": 2.46, "HSE06-D3(BJ)": 2.36, "rev-vdW-DF2": 2.2, "ωB97M-V": 2.34}, {"member": "fluorinated anatase TiO₂(101), with 10.3 F per nm²", "note": "[surface] + 3 Hhfac → [vacancy] + TiF(hfac)₃ + 3 HF. Around the vacancy, 1 of the surface's own O has changed site. That state's energy includes this, on which the methods can differ much. Its own record lists a doubt.", "r²SCAN+rVV10": 3.9, "HSE06-D3(BJ)": 4.14, "rev-vdW-DF2": 3.45, "RPBE": 2.93, "ωB97M-V": 3.92}, {"member": "fluorinated bixbyite In₂O₃(111), with 3.4 F per nm²", "note": "[surface] + 3 Hhfac → [vacancy] + In(hfac)₃ + 3 HF.", "r²SCAN+rVV10": 4.6, "HSE06-D3(BJ)": 4.26, "rev-vdW-DF2": 3.95, "RPBE": 3.0, "ωB97M-V": 4.62}, {"member": "fluorinated bixbyite Y₂O₃(111), with 3.1 F per nm²", "note": "[surface] + 3 Hhfac → [vacancy] + Y(hfac)₃ + 3 HF.", "r²SCAN+rVV10": 6.73, "HSE06-D3(BJ)": 6.44, "rev-vdW-DF2": 6.11, "RPBE": 4.82, "ωB97M-V": 6.84}, {"member": "fluorinated monoclinic HfO₂(-111), with 18.3 F per nm²", "note": "[surface] + 3 Hhfac → [vacancy] + HfF(hfac)₃ + 3 HF. It starts from a rebuilt surface, 1.19 eV below the prepared one in r²SCAN+rVV10, in which the Hf atom has already come out onto the surface, 6.3 Å from its site, and has 6 F as neighbours. An O and an F have also traded sites 8 Å from that atom, which gives 0.2 eV of that gain. The whole face can rebuild to a lower form. Its own record lists a doubt.", "r²SCAN+rVV10": 2.17, "HSE06-D3(BJ)": 2.13, "rev-vdW-DF2": 1.93, "RPBE": 1.85, "ωB97M-V": 2.1}, {"member": "fluorinated monoclinic ZrO₂(-111), with 18.0 F per nm²", "note": "[surface] + 3 Hhfac → [vacancy] + ZrF(hfac)₃ + 3 HF. It starts from a rebuilt surface, 0.85 eV below the prepared one in r²SCAN+rVV10, in which the Zr atom has already come out onto the surface, 6.4 Å from its site, and has 6 F as neighbours. An O and an F have also traded sites 8 Å from that atom, which gives 0.2 eV of that gain. The whole face can rebuild to a lower form. Its own record lists a doubt.", "r²SCAN+rVV10": 2.14, "HSE06-D3(BJ)": 2.09, "rev-vdW-DF2": 1.9, "RPBE": 1.78, "ωB97M-V": 2.07}, {"member": "fluorinated rutile SnO₂(110), with 9.3 F per nm²", "note": "[surface] + 3 Hhfac → [vacancy] + SnF(hfac)₃ + 3 HF. Its own record lists a doubt.", "r²SCAN+rVV10": 5.41, "HSE06-D3(BJ)": 5.41, "rev-vdW-DF2": 4.49, "RPBE": 3.42, "ωB97M-V": 5.45}, {"member": "fluorinated α-Al₂O₃(0001), with 10.2 F per nm²", "note": "[surface] + 3 Hhfac → [vacancy] + Al(hfac)₃ + 3 HF. It starts from a rebuilt surface, 0.97 eV below the prepared one in r²SCAN+rVV10, in which the Al atom has moved 5.5 Å and has 3 F and 3 O as neighbours. Its own record lists a doubt.", "r²SCAN+rVV10": 2.9, "HSE06-D3(BJ)": 2.82, "rev-vdW-DF2": 2.67, "RPBE": 2.4}, {"member": "fluorinated α-Al₂O₃(0001), with 15.3 F per nm²", "note": "[surface] + 3 Hhfac → [vacancy] + Al(hfac)₃ + 3 HF. Its own record lists a doubt.", "r²SCAN+rVV10": 3.31, "HSE06-D3(BJ)": 3.14, "rev-vdW-DF2": 2.79, "RPBE": 1.99, "ωB97M-V": 3.08}, {"member": "fluorinated β-Ga₂O₃(010), with 11.6 F per nm²", "note": "[surface] + 3 Hhfac → [vacancy] + Ga(hfac)₃ + 3 HF. In r²SCAN+rVV10 the vacancy can heal by 1.2 eV. The whole face can rebuild to a lower form. Its own record lists a doubt.", "r²SCAN+rVV10": 3.37, "HSE06-D3(BJ)": 2.93, "rev-vdW-DF2": 2.79, "RPBE": 1.84, "ωB97M-V": 3.31}, {"member": "α-AlF₃(01-12) at its fivefold site", "note": "[surface] + 3 Hhfac → [vacancy] + Al(hfac)₃ + 3 HF. In r²SCAN+rVV10 the vacancy can heal by 0.7 eV.", "r²SCAN+rVV10": 4.14, "HSE06-D3(BJ)": 3.77, "rev-vdW-DF2": 3.54, "RPBE": 2.78, "ωB97M-V": 3.88}, {"member": "α-AlF₃(01-12) at its sixfold site", "note": "[surface] + 3 Hhfac → [vacancy] + Al(hfac)₃ + 3 HF. In r²SCAN+rVV10 the vacancy can heal by 0.8 eV. Its own record lists a doubt.", "r²SCAN+rVV10": 4.21, "HSE06-D3(BJ)": 3.84, "rev-vdW-DF2": 3.59, "RPBE": 2.86, "ωB97M-V": 3.93}, {"member": "α-AlF₃(01-12) with one added AlF₃ unit", "note": "[surface] + 3 Hhfac → [vacancy] + Al(hfac)₃ + 3 HF. Its own record lists a doubt.", "r²SCAN+rVV10": 1.96, "HSE06-D3(BJ)": 1.73, "rev-vdW-DF2": 1.63, "RPBE": 1.36, "ωB97M-V": 1.73}, {"member": "α-AlF₃(11-20)", "note": "[surface] + 3 Hhfac → [vacancy] + Al(hfac)₃ + 3 HF. In r²SCAN+rVV10 the vacancy can heal by 0.9 eV.", "HSE06-D3(BJ)": 2.44, "rev-vdW-DF2": 2.3, "RPBE": 1.78, "ωB97M-V": 2.47}, {"member": "β-ZrF₄(-111)", "note": "[surface] + 3 Hhfac → [vacancy] + ZrF(hfac)₃ + 3 HF.", "HSE06-D3(BJ)": 2.04, "rev-vdW-DF2": 1.83, "RPBE": 1.41, "ωB97M-V": 2.1}, {"member": "β-ZrF₄(100)", "note": "[surface] + 3 Hhfac → [vacancy] + ZrF(hfac)₃ + 3 HF. Its own record lists a doubt.", "r²SCAN+rVV10": 2.94, "HSE06-D3(BJ)": 2.72, "rev-vdW-DF2": 2.37, "ωB97M-V": 2.85}, {"member": "β-ZrF₄(100) with one added ZrF₄ unit", "note": "[surface] + 3 Hhfac → [vacancy] + ZrF(hfac)₃ + 3 HF. It starts from a rebuilt surface, 0.06 eV below the prepared one in r²SCAN+rVV10, in which the Zr atom has 6 F as neighbours. HSE06-D3(BJ), rev-vdW-DF2 and above all RPBE put the prepared surface below the rebuilt one, which shifts their values wherever only one side is rebuilt. Its own record lists a doubt.", "r²SCAN+rVV10": 1.59, "HSE06-D3(BJ)": 1.16, "RPBE": 0.02, "ωB97M-V": 1.48}]}, {"quantity": "the energy of the whole removal from the bulk crystal, in eV", "methods_and_checks": ["A model of a step in thermal atomic layer etching. Materials and reagents are varied systematically, so this pair needn't be a known or workable etch. Each value is the energy of its equation's right side less the left, so a large positive one is a very unfavourable step. What isn't in square brackets is a gas. Each gas is the one written molecule, though some would condense or form dimers, as those of Al and Ga do strongly. Plane-wave PAW DFT, with no zero-point terms. Learned potentials proposed the structures, r²SCAN+rVV10 converged them, and any other method is a single point on those. RPBE has no dispersion term, so can put a state that dispersion binds, as it does a large adsorbed molecule, far too high. This sort missed our check against the temperatures at which chlorosilanes and TiCl₄ begin to etch fluoride powders, which tests only an order. Over 17 cases, the energy of an atom's whole removal from one flat face in r²SCAN+rVV10 put 28 of 38 like pairs (74%) in the measured order, where the mark was 75% and chance gives 50%. Those cases rest on seven slabs, and no other ligand or sort of surface was tested. With two or more ligands on the atom, one search alone can miss a far lower form. "], "members": [{"member": "CrF₃(01-12) at its fivefold site", "note": "[Cr's share of the crystal] + 3 Hhfac → Cr(hfac)₃ + 3 HF. It doesn't depend on the face. HSE06-D3(BJ) is less sure here. Its own record lists a doubt.", "r²SCAN+rVV10": 0.91, "HSE06-D3(BJ)": 0.83, "RPBE": 0.22, "ωB97M-V": 0.97}, {"member": "FeF₃(01-12) at its fivefold site", "note": "[Fe's share of the crystal] + 3 Hhfac → Fe(hfac)₃ + 3 HF. In r²SCAN+rVV10 another spin of Fe(hfac)₃ lies within 0.3 eV, which the other methods didn't calculate and may prefer. It doesn't depend on the face. HSE06-D3(BJ) is less sure here. Its own record lists a doubt.", "r²SCAN+rVV10": 1.32, "HSE06-D3(BJ)": 1.14, "RPBE": 0.81, "ωB97M-V": 1.28}, {"member": "GaF₃(01-12) at its fivefold site", "note": "[Ga's share of the crystal] + 3 Hhfac → Ga(hfac)₃ + 3 HF. It doesn't depend on the face. Its own record lists a doubt.", "r²SCAN+rVV10": 1.33, "HSE06-D3(BJ)": 1.11, "RPBE": 0.77, "ωB97M-V": 1.15}, {"member": "GaF₃(01-12) at its sixfold site", "note": "[Ga's share of the crystal] + 3 Hhfac → Ga(hfac)₃ + 3 HF. It doesn't depend on the face. Its own record lists a doubt.", "r²SCAN+rVV10": 1.33, "HSE06-D3(BJ)": 1.11, "RPBE": 0.77, "ωB97M-V": 1.15}, {"member": "GaF₃(01-12) with one added GaF₃ unit", "note": "[Ga's share of the crystal] + 3 Hhfac → Ga(hfac)₃ + 3 HF. It doesn't depend on the face.", "r²SCAN+rVV10": 1.33, "HSE06-D3(BJ)": 1.11, "RPBE": 0.77, "ωB97M-V": 1.15}, {"member": "HfF₄(-111)", "note": "[Hf's share of the crystal] + 3 Hhfac → HfF(hfac)₃ + 3 HF. It doesn't depend on the face.", "r²SCAN+rVV10": 2.12, "HSE06-D3(BJ)": 1.92, "rev-vdW-DF2": 1.72, "RPBE": 1.31, "ωB97M-V": 2.01}, {"member": "HfF₄(100)", "note": "[Hf's share of the crystal] + 3 Hhfac → HfF(hfac)₃ + 3 HF. It doesn't depend on the face. Its own record lists a doubt.", "r²SCAN+rVV10": 2.12, "HSE06-D3(BJ)": 1.92, "rev-vdW-DF2": 1.72, "RPBE": 1.31, "ωB97M-V": 2.01}, {"member": "HfF₄(100) with one added HfF₄ unit", "note": "[Hf's share of the crystal] + 3 Hhfac → HfF(hfac)₃ + 3 HF. It doesn't depend on the face. Its own record lists a doubt.", "r²SCAN+rVV10": 2.12, "HSE06-D3(BJ)": 1.92, "rev-vdW-DF2": 1.72, "RPBE": 1.31, "ωB97M-V": 2.01}, {"member": "InF₃(01-12)", "note": "[In's share of the crystal] + 3 Hhfac → In(hfac)₃ + 3 HF. It doesn't depend on the face. Its own record lists a doubt.", "r²SCAN+rVV10": 1.62, "HSE06-D3(BJ)": 1.42, "rev-vdW-DF2": 1.35, "RPBE": 1.07}, {"member": "LaF₃(0001)", "note": "[La's share of the crystal] + 3 Hhfac → La(hfac)₃ + 3 HF. It doesn't depend on the face. Its own record lists a doubt.", "r²SCAN+rVV10": 3.39, "HSE06-D3(BJ)": 3.08, "rev-vdW-DF2": 2.97, "RPBE": 1.87}, {"member": "SnF₄(001)", "note": "[Sn's share of the crystal] + 3 Hhfac → SnF(hfac)₃ + 3 HF. It doesn't depend on the face. Its own record lists a doubt.", "r²SCAN+rVV10": 1.59, "HSE06-D3(BJ)": 1.42, "ωB97M-V": 1.42}, {"member": "YF₃(010)", "note": "[Y's share of the crystal] + 3 Hhfac → Y(hfac)₃ + 3 HF. It doesn't depend on the face. Its own record lists a doubt.", "r²SCAN+rVV10": 2.98, "HSE06-D3(BJ)": 2.62, "rev-vdW-DF2": 2.56, "RPBE": 1.6, "ωB97M-V": 2.82}, {"member": "YF₃(010) with one added YF₃ unit", "note": "[Y's share of the crystal] + 3 Hhfac → Y(hfac)₃ + 3 HF. It doesn't depend on the face.", "r²SCAN+rVV10": 2.98, "HSE06-D3(BJ)": 2.62, "rev-vdW-DF2": 2.56, "RPBE": 1.6, "ωB97M-V": 2.82}, {"member": "α-AlF₃(01-12) at its fivefold site", "note": "[Al's share of the crystal] + 3 Hhfac → Al(hfac)₃ + 3 HF. It doesn't depend on the face.", "r²SCAN+rVV10": 1.88, "rev-vdW-DF2": 1.61, "RPBE": 1.35}, {"member": "α-AlF₃(01-12) at its sixfold site", "note": "[Al's share of the crystal] + 3 Hhfac → Al(hfac)₃ + 3 HF. It doesn't depend on the face. Its own record lists a doubt.", "r²SCAN+rVV10": 1.88, "rev-vdW-DF2": 1.61, "RPBE": 1.35}, {"member": "α-AlF₃(01-12) with one added AlF₃ unit", "note": "[Al's share of the crystal] + 3 Hhfac → Al(hfac)₃ + 3 HF. It doesn't depend on the face. Its own record lists a doubt.", "r²SCAN+rVV10": 1.88, "rev-vdW-DF2": 1.61, "RPBE": 1.35}, {"member": "α-AlF₃(11-20)", "note": "[Al's share of the crystal] + 3 Hhfac → Al(hfac)₃ + 3 HF. It doesn't depend on the face.", "r²SCAN+rVV10": 1.88, "rev-vdW-DF2": 1.61, "RPBE": 1.35}, {"member": "β-ZrF₄(-111)", "note": "[Zr's share of the crystal] + 3 Hhfac → ZrF(hfac)₃ + 3 HF. It doesn't depend on the face.", "r²SCAN+rVV10": 2.08, "rev-vdW-DF2": 1.7}, {"member": "β-ZrF₄(100)", "note": "[Zr's share of the crystal] + 3 Hhfac → ZrF(hfac)₃ + 3 HF. It doesn't depend on the face. Its own record lists a doubt.", "r²SCAN+rVV10": 2.08, "rev-vdW-DF2": 1.7}, {"member": "β-ZrF₄(100) with one added ZrF₄ unit", "note": "[Zr's share of the crystal] + 3 Hhfac → ZrF(hfac)₃ + 3 HF. It doesn't depend on the face. Its own record lists a doubt.", "r²SCAN+rVV10": 2.08, "rev-vdW-DF2": 1.7}]}]}